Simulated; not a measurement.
{"material": "amorphous Sb₂₅Se₅₄Te₂₁", "nominal_atomic_percent": {"Sb": 25.0, "Se": 54.0, "Te": 21.0}, "how_its_cells_were_made": "A learned potential (a NEP) cooled 6 melts of about 100 atoms (starting temperature 1200 K) at 0.7 K/ps, under 0.3 GPa, and another, PET-MAD, annealed them. VASP, in r²SCAN+rVV10 without spin, then relaxed each glass's atoms and volume at 0 K. The melts were cooled under a load, which was chosen to bring six trial glasses near their measured densities. So fast a quench leaves more disorder than a real glass has, and the composition may really crystallise or unmix.", "cell": "Number 1 of 6. One cell's values scatter about the glass's.", "atoms_in_the_cell": {"Sb": 24, "Se": 52, "Te": 20}, "structure": {"method": "A learned potential's quench, last relaxed in r²SCAN+rVV10 by our DFT code.", "cubic_cell_side_angstrom": 14.548, "positions_angstrom": {"Sb": [[6.85, 12.27, 5.03], [9.36, 11.54, 12.22], [9.52, 5.45, 4.99], [12.39, 11.76, 0.34], [6.7, 8.75, 3.73], [4.06, 2.37, 1.82], [5.06, 4.15, 8.71], [11.51, 9.77, 5.67], [12.83, 2.01, 4.89], [1.81, 3.21, 10.7], [4.18, 0.41, 5.96], [10.0, 0.84, 6.98], [10.77, 9.22, 9.19], [11.92, 13.12, 9.35], [2.09, 10.72, 4.63], [7.24, 7.18, 11.36], [3.78, 5.08, 13.77], [9.33, 8.52, 0.85], [0.34, 6.41, 10.39], [1.09, 4.31, 4.39], [6.21, 0.69, 9.56], [6.88, 2.68, 4.48], [13.44, 6.88, 14.26], [6.8, 5.43, 1.56]], "Se": [[11.76, 3.77, 12.47], [2.68, 12.43, 2.72], [0.95, 3.22, 1.94], [4.02, 5.0, 2.02], [12.32, 6.43, 9.72], [12.91, 14.12, 13.75], [9.97, 3.39, 3.27], [14.41, 8.69, 12.5], [12.33, 12.72, 2.83], [3.75, 2.48, 13.74], [11.82, 11.1, 11.55], [13.04, 4.59, 4.38], [8.95, 4.24, 7.24], [0.05, 13.51, 9.73], [3.82, 14.35, 11.69], [9.42, 12.82, 5.18], [4.33, 2.89, 5.04], [6.9, 5.38, 4.83], [6.37, 5.06, 13.55], [3.77, 1.87, 8.7], [6.67, 11.13, 2.74], [0.52, 4.81, 12.44], [5.32, 8.81, 12.11], [2.2, 8.44, 12.8], [1.74, 14.37, 12.96], [12.26, 14.13, 6.84], [12.04, 8.59, 1.07], [7.0, 7.25, 8.79], [9.44, 5.86, 0.25], [3.69, 8.22, 3.88], [6.76, 2.47, 1.86], [0.6, 9.7, 1.81], [9.34, 11.24, 8.18], [0.62, 4.31, 8.71], [0.75, 2.15, 5.78], [9.12, 14.55, 9.32], [9.72, 0.43, 13.03], [10.35, 7.84, 6.89], [12.56, 0.98, 10.48], [0.61, 12.64, 5.94], [12.79, 10.35, 7.97], [3.69, 5.08, 10.77], [9.06, 8.87, 12.19], [4.04, 11.5, 6.32], [13.39, 8.31, 4.56], [5.76, 14.33, 3.87], [9.81, 11.82, 0.26], [7.03, 3.13, 10.04], [6.38, 14.01, 0.27], [6.55, 0.35, 7.03], [6.19, 8.03, 1.29], [9.37, 8.36, 3.43]], "Te": [[14.04, 1.1, 2.34], [3.68, 7.29, 6.22], [6.24, 11.69, 13.81], [11.3, 5.24, 2.0], [0.68, 12.34, 11.94], [11.19, 3.29, 8.07], [2.67, 10.81, 0.72], [7.24, 1.1, 13.07], [4.44, 11.95, 11.62], [2.11, 12.39, 7.99], [10.97, 6.1, 11.9], [10.2, 14.14, 3.1], [14.22, 6.88, 6.48], [5.64, 9.36, 7.99], [7.09, 11.37, 9.42], [1.55, 8.68, 7.41], [10.34, 2.19, 10.9], [3.43, 8.81, 10.35], [1.06, 7.2, 1.59], [11.7, 1.31, 0.59]]}}, "density": {"method": "The volume that VASP's r²SCAN+rVV10 gave after the learned potential's quench.", "known_error": "It was about 4% under the measured density in 32 chalcogenide glasses and films.", "g_per_cm3": 5.17}, "thermal_conductivity": {"method": "Calculated by the harmonic theory of Allen and Feldman, in r²SCAN+rVV10 without spin, by our plane-wave PAW DFT code. That relaxed the cell's atoms again at its volume, to 0.003 eV/Å, and found its force constants by perturbation theory, at 300 eV and Γ. They were interpolated to 4×4×4 wavevectors, with the long-ranged forces of the Born charges. A mode's diffusivity sums its couplings to the others by the heat flux, and we gave that sum's delta function a Gaussian's standard deviation of 0.32 meV, which is four spacings of the lower half of the modes. The modes have Bose–Einstein statistics, and the structure is frozen at every temperature. Anharmonicity, the long free paths of sound waves, any electrons' heat and a film's interfaces are left out.", "known_error": "It usually reads low, and it failed its check on changes. For about 35 chalcogenide glasses and films at room temperature, it gave a median of about 0.75 of the measured value, and 0.6 to 1.15 for eight in ten. Most bulk selenides read about 0.7, as did Ge₂Sb₂Te₅, the best-measured film, while one laboratory's films and two Te-rich glasses mostly read high. It followed the changes among bulk Ge–Ga–Se glasses, but among like tellurides it did worse than assuming none. Other temperatures are unchecked, and many such glasses soften or crystallise below 600 K.", "cautions": ["Some of these results are doubtful; see the notes after them."], "at_300_k_w_per_m_k": 0.174, "along_x_y_and_z_at_300_k_w_per_m_k": [0.176, 0.173, 0.173], "by_temperature_w_per_m_k": {"100 K": 0.158, "150 K": 0.167, "200 K": 0.171, "250 K": 0.173, "300 K": 0.174, "400 K": 0.175, "500 K": 0.176, "600 K": 0.176}, "notes_on_the_results": {"cautions": ["In this cell, some interpolated modes away from Γ are imaginary, and are left out."]}}, "run_times": ["r²SCAN+rVV10 relaxation, perturbation theory with a field and Allen–Feldman sums in our DFT code (96 atoms): 1,116 s on 16 vCPUs (AMD EPYC)."]}